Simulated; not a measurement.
{"formula": "Sr2Ag3InGe4", "space_group": "P-4m2", "property": "electric field gradients and quadrupole couplings", "method": {"name": "r²SCAN", "program": "dft", "known_error": "In our tests on 74 crystals, 83 quadrupole couplings of various elements lay typically 10% from the measured ones, and within 25% four times in five, though small ones can be far off."}, "notes": ["The gradients are for atoms at rest. Vzz is the tensor's principal value of largest size. A coupling is the size of eQVzz/h, for the isotope's tabulated quadrupole moment Q (Stone, IAEA, INDC(NDS)-0833, 2021). A site's number counts its element's sites in the structure's order.", "Spin–orbit coupling is left out, which can move the gradients at and beside In. In our tests it moved some heavy elements' by next to nothing, and Bi's in Bi₂Se₃ by over half."], "caution": "Some of these results are doubtful; see the notes after them.", "structure": {"cell": {"a": 4.396, "c": 11.571}, "sites": [["Sr", "2g", 0, 0.5, 0.2579], ["Ag", "1a", 0, 0, 0], ["Ag", "2g", 0, 0.5, 0.6331], ["In", "1b", 0.5, 0.5, 0], ["Ge", "1c", 0.5, 0.5, 0.5], ["Ge", "1d", 0, 0, 0.5], ["Ge", "2g", 0, 0.5, 0.8554]], "relaxed_in": "r²SCAN", "starting_structure": "a calculated one from the Alexandria database"}, "values": {"sites": {"Sr": {"Vzz_1e21_V_per_m2": 2.57, "asymmetry": 0.47, "isotope": "87Sr", "quadrupole_coupling_size_MHz": 19.0, "highest_NQR_line_MHz": 3.11}, "Ag1": {"Vzz_1e21_V_per_m2": -3.9, "asymmetry": 0.0}, "Ag2": {"Vzz_1e21_V_per_m2": -5.42, "asymmetry": 0.16}, "In": {"Vzz_1e21_V_per_m2": -5.08, "asymmetry": 0.0, "Vzz_axis": "along c", "isotope": "115In", "quadrupole_coupling_size_MHz": 94.7, "highest_NQR_line_MHz": 15.8}, "Ge1": {"Vzz_1e21_V_per_m2": -12.0, "asymmetry": 0.0, "isotope": "73Ge", "quadrupole_coupling_size_MHz": 57.1, "highest_NQR_line_MHz": 9.51}, "Ge2": {"Vzz_1e21_V_per_m2": -12.0, "asymmetry": 0.0, "isotope": "73Ge", "quadrupole_coupling_size_MHz": 56.7, "highest_NQR_line_MHz": 9.45}, "Ge3": {"Vzz_1e21_V_per_m2": 3.08, "asymmetry": 0.82, "isotope": "73Ge", "quadrupole_coupling_size_MHz": 14.6, "highest_NQR_line_MHz": 2.29}}}, "ground_state": {"method": "r²SCAN", "program": "dft", "energy_above_hull_meV_per_atom": 55, "magnetic_order": "none"}, "notes_on_the_results": {"notes": ["By Löwdin's projections, In's p orbital along the axis of Vzz holds 0.71 electrons, and the two across it 0.69 each on average. These counts move charge from anions to cations, so they compare only between sites with like neighbours, and to about 0.03 electron. In our tests an imbalance of under 0.2 electron followed the gradient poorly.", "At Sr, Ag1, Ag2, Ge1, Ge2 and Ge3, a coarser mesh of k-points may change the gradient by up to a quarter, or by 0.04 × 10²¹ V/m² where it is small.", "Where the asymmetry is near 1, Vzz's sign and axis say little."]}, "run_times": {"this_property": ["r²SCAN single point with electric field gradients (10 atoms, 1,690 k-points): 26 s on 16 vCPUs (AMD EPYC).", "r²SCAN single point with electric field gradients (10 atoms, 800 k-points): 50 s on 4 vCPUs (AMD EPYC).", "r²SCAN single point (10 atoms, 384 k-points): 41 s on 4 vCPUs (AMD EPYC).", "Together these used 13 vCPU-minutes."]}}